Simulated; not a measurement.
{"title": "First ligand exchange, on amorphous InGaZnO₄ with 6.9 OH per nm²: InMe₂(dmp) binds at O–H and loses Me as CH₄", "sort": "first ligand exchange", "process": "Steps of this sort occur in a precursor's half-cycle of atomic layer deposition. These molecules and this surface are one of many combinations that were calculated for comparison, and need not be a working process.", "equation": "O–H* + InMe₂(dmp) → O–InMe(dmp)* + CH₄", "notation": "A star marks what is bound to the surface. Me is methyl and dmp is 3-dimethylaminopropyl.", "surface": "amorphous InGaZnO₄ with 6.9 OH per nm²", "molecules": ["InMe₂(dmp), (3-dimethylaminopropyl)dimethylindium (DADI)", "CH₄, methane"], "series": [{"series": "on several surfaces: InMe₂(dmp) binds at X–H and loses Me as CH₄", "what_changes": "the surface", "here": "amorphous InGaZnO₄ with 6.9 OH per nm²"}, {"series": "on amorphous InGaZnO₄ with 6.9 OH per nm²: a precursor of In binds at O–H and loses Me as CH₄", "what_changes": "the rest of the precursor", "here": "InMe₂(dmp)"}], "method": {"slab": "The slab was cut from a glass that the learned potential PET-MAD-S 1.6 quenched from the melt, and that r²SCAN+rVV10 relaxed to zero stress. Its lower part is held, and carries three split water molecules. That potential placed the water, and annealed the slab, and r²SCAN+rVV10 then chose among several forms. This is one patch of 1.2 nm² of one glass, whose sites differ from each other and from other patches'. For this record DFT relaxed all but the 49 held atoms of the slab's 105 (Ga₁₂In₁₂Zn₁₂H₁₄O₅₅), in a periodic cell of 10.83 by 10.76 Å at 88° (1.16 nm²) that is 30 Å high. Any DFT that went into making the slab beforehand, as for its lattice constants, was done in our DFT code, another plane-wave PAW code.", "dft": "Plane-wave PAW DFT in VASP 6.6.1, with a cutoff of 500 eV, the Γ point alone, Gaussian smearing of 0.01 eV and a dipole correction. Each gas is one molecule in a box, at the same cutoff. The PAW datasets are VASP's C_GW_new, Ga_d, H_GW, In_d, N_GW_new, O_GW_new and Zn_GW, whose projectors are applied in real space on slabs. Structures were converged on r²SCAN+rVV10's own forces, to 0.03 eV/Å unless a doubt says otherwise, by our optimiser, in which a learned potential only chooses the next point. Each energy is then a single point from a fresh start, with its total moment held at a whole number. Where a closed shell on a slab had orbitals that polarise easily, or a narrow gap, a start with opposed moments was tried too, and a triplet if that won, if the gap was narrow or, in r²SCAN+rVV10, if one atom had filled and empty levels close together. A molecule with a small gap was tried at other total moments. Other methods began from r²SCAN+rVV10's moments, and on a slab kept an open shell's total. The lowest state is given, and that search can miss a lower one. The values in HSE06-D3(BJ), rev-vdW-DF2 and RPBE are such single points on r²SCAN+rVV10's structures, and not those methods' own minima or saddles. RPBE has no dispersion term, so can put a state that dispersion binds, as it does a large adsorbed molecule, far too high. Short launches in RPBE start each run, seed its spins, and print the charges of r²SCAN+rVV10's orbitals, which they then hold still. Their energies and forces, of which VASP can warn, aren't used.", "search": "Paths were searched with the potential PET-MAD (PET-MAD-S 1.6, learned from r²SCAN without spin), with D3(BJ) added. From 32 choices of reacting atoms it relaxed 215 poses with the bonds half made, tried to climb from 32 of them to saddles, and drove the bonds from 20 other starts, and found 46 paths, repeats included. The choices were of these sorts: at an OH bonded to one Ga, with that group's own hydrogen; at an OH bonded to two Zn, with that group's own hydrogen; at an OH bonded to one Ga and one In, with that group's own hydrogen; at an OH bonded to one Ga, with the proton of a neighbour, an OH bonded to one Ga; at an OH bonded to two Zn, with the proton of a neighbour, an OH bonded to one In and one Zn; at an OH bonded to one Ga, with the proton of a neighbour, an OH bonded to two Zn; at an OH bonded to one Ga and one In, with the proton of a neighbour, an OH bonded to one Ga and one In; at an OH bonded to one Ga and one In, with that group's own hydrogen, from a start that also touches an OH bonded to two Zn; and 3 more. A second learned potential made 192 further searches for saddles and relaxed 200 poses of the adsorbed gas. The path that is given began as the second potential's proposal. 10 of the lowest paths were then tried in DFT. The record gives one that runs downhill from the gas if there is one, and otherwise the lowest, preferring those without side reactions. Each saddle has a negative curvature in DFT, and was followed down on both sides. A lower path, or another reaction altogether, may exist. Any barrier between the gas and the path's start wasn't searched for in DFT.", "zero_point_terms": "They are harmonic, from the vibrations of 20 atoms at and around the reacting bonds, with all the others held. Each is for r²SCAN+rVV10's own states, and needn't suit a method whose value is between others. None is given for a value whose free molecule isn't wholly among those atoms. DFT's are from central differences of 0.03 Å, which soften the turning of an X–H, so that a free H₂'s or HF's reads up to about 200i cm⁻¹. "}, "known_errors": ["This sort of step missed our check against measurements. Against 4 measured apparent activation energies, of silanes with silica's OH and of water with Al–CH₃, with zero-point terms added, r²SCAN+rVV10 was off by 0.27 eV on average (31% of their mean size), and too low in 2. On the same structures the error was 0.26 eV (30%) in HSE06-D3(BJ), 0.28 eV (33%) in rev-vdW-DF2, 0.48 eV (56%) in RPBE. Of 5 differences over 0.3 eV between those cases, r²SCAN+rVV10 had the right sign in 3, and was off by 0.45 eV (55%) on average. One reference was measured in supercritical CO₂, and one is our slope through two measured rates. No barrier of a metal precursor, or on a nitride, was checked. As a rough test of energies, one molecule's ligand exchanges in r²SCAN+rVV10 released this share of a whole cycle's measured heat, which includes the film's condensation: 72% for Al₂O₃. These checks, and any counts of repeated searches, are from calculations in our DFT code, another code. On our DFT code's structures for 81 cases, VASP's barriers and energies differed from that code's by a mean 0.016 eV in r²SCAN+rVV10 (1.4% of their mean size), by 0.009 eV or less in HSE06-D3(BJ) and RPBE (under 1%), and by 0.031 eV in rev-vdW-DF2 (3%). In the 38 quickest of 64 cases that were repeated whole, r²SCAN+rVV10's values differed by a median 0.013 eV (1%). But three of those searches ended with another path or site, and had values up to fourfold, or 1.5 eV, apart.", "In 97 random steps of this kind, searched with one potential, a second search with twice the tries found a path more than 0.1 eV lower, or one with no barrier, in 16, where barriers averaged 0.9 eV. Three slower ones hadn't ended, and neither search can find a mechanism that wasn't among its routes.", "In our DFT code, a finer k-mesh moved barriers and reaction energies by under 0.01 eV on average (under 1%), and by 0.17 eV at most.", "Energies are electronic ones, extrapolated to no smearing, with no zero-point, thermal or entropy terms and no spin–orbit coupling. They hold for this slab and coverage, and the slab's size wasn't varied for this case."], "reacting_bonds": {"site_and_mechanism": "at an OH bonded to one Ga and one In, with that group's own hydrogen, from a start that also touches an O atom bonded to two Ga and one Zn", "bonds_to_form": ["H96–C107", "In106–O82"], "bonds_to_break": ["O82–H96", "In106–C107"], "pairs_that_the_search_drew_together": ["In106–O69"]}, "outcome": "One saddle was found on the path.", "values": [{"quantity": "barrier", "definition": "The energy of the saddle less that of the adsorbed complex. The path itself starts 0.22 eV above the latter, and no barrier between those two was calculated.", "eV": {"r²SCAN+rVV10": 0.7, "HSE06-D3(BJ)": 0.91, "rev-vdW-DF2": 0.6, "RPBE": 0.51}, "agreement": "The slab's 3 methods with dispersion span 0.31 eV, or 44% of r²SCAN+rVV10's value.", "zero_point_term_to_add_eV": {"r²SCAN+rVV10": -0.11}}, {"quantity": "saddle's energy from the gas", "definition": "The energy of the saddle less that of the reactants apart. It's negative where the saddle lies below the gas's level.", "eV": {"r²SCAN+rVV10": -0.55, "HSE06-D3(BJ)": -0.48, "rev-vdW-DF2": -0.41, "RPBE": 0.79}, "agreement": "The slab's 3 methods with dispersion agree on the sign, and span 0.14 eV, or 25% of r²SCAN+rVV10's value. RPBE, without dispersion, has the opposite sign to r²SCAN+rVV10."}, {"quantity": "reverse barrier", "definition": "The energy of the saddle less that of the path's end.", "eV": {"r²SCAN+rVV10": 1.83, "HSE06-D3(BJ)": 1.86, "rev-vdW-DF2": 1.76, "RPBE": 1.78}, "agreement": "The slab's 3 methods with dispersion span 0.10 eV, or 5% of r²SCAN+rVV10's value.", "zero_point_term_to_add_eV": {"r²SCAN+rVV10": -0.12}}, {"quantity": "largest rise", "definition": "Each method's own largest rise from one state to a later one, between the reactants and the products, among the states that it calculated. In r²SCAN+rVV10 it's from the adsorbed complex to the saddle.", "eV": {"r²SCAN+rVV10": 0.7, "HSE06-D3(BJ)": 0.91, "rev-vdW-DF2": 0.6, "RPBE": 0.79}, "agreement": "The slab's 3 methods with dispersion span 0.31 eV, or 44% of r²SCAN+rVV10's value.", "zero_point_term_to_add_eV": {"r²SCAN+rVV10": -0.11}}, {"quantity": "adsorption energy", "definition": "The energy of the adsorbed complex less that of the reactants apart. It's negative where the gas binds. The value includes a change of the surface's own, in which Ga51–O68, Zn62–O80 and Zn75–O100 parted. The value includes a change in the gas, in which In106–N118 parted. Places near the reacting sites were searched, and DFT also began from the lowest pose of a separate search over the whole face.", "eV": {"r²SCAN+rVV10": -1.25, "HSE06-D3(BJ)": -1.38, "rev-vdW-DF2": -1.01, "RPBE": 0.27}, "agreement": "The slab's 3 methods with dispersion agree on the sign, and span 0.37 eV, or 30% of r²SCAN+rVV10's value. RPBE, without dispersion, has the opposite sign to r²SCAN+rVV10."}, {"quantity": "reaction energy", "definition": "The energy of the products apart less that of the reactants apart. It's negative where the step releases energy. The surface after was relaxed from this path's end, and may not be in its lowest form.", "eV": {"r²SCAN+rVV10": -2.08, "HSE06-D3(BJ)": -2.03, "rev-vdW-DF2": -1.92, "RPBE": -1.15}, "agreement": "The slab's 3 methods with dispersion agree on the sign, and span 0.16 eV, or 8% of r²SCAN+rVV10's value. RPBE, without dispersion, has the same sign as r²SCAN+rVV10."}, {"quantity": "reaction energy before anything leaves", "definition": "The energy of the path's end less that of the reactants apart.", "eV": {"r²SCAN+rVV10": -2.38, "HSE06-D3(BJ)": -2.34, "rev-vdW-DF2": -2.17, "RPBE": -0.99}, "agreement": "The slab's 3 methods with dispersion agree on the sign, and span 0.21 eV, or 9% of r²SCAN+rVV10's value. RPBE, without dispersion, has the same sign as r²SCAN+rVV10."}, {"quantity": "desorption energy of what leaves", "definition": "The energy of the products apart less that of the path's end. It includes the surface's relaxation afterwards, and no barrier to it was searched for.", "eV": {"r²SCAN+rVV10": 0.31, "HSE06-D3(BJ)": 0.31, "rev-vdW-DF2": 0.25, "RPBE": -0.16}, "agreement": "The slab's 3 methods with dispersion agree on the sign, and span 0.06 eV, or 19% of r²SCAN+rVV10's value. RPBE, without dispersion, has the opposite sign to r²SCAN+rVV10.", "zero_point_term_to_add_eV": {"r²SCAN+rVV10": -0.03}}], "rate_constants": {"about": "log₁₀ of rates in s⁻¹ over one saddle at one site, by harmonic transition-state theory. Each takes its method's energies, and r²SCAN+rVV10's quantum vibrations of the atoms that the zero-point terms cover, with those under 50 cm⁻¹ raised to that. The spread is that of the methods with dispersion. It isn't the whole error, since tunnelling, other paths, anharmonic motion and the other atoms' entropy are left out. None is given where a barrier is too low for the theory, or from a molecule that the method binds by under 3kT. They haven't been checked against measurements, and aren't rates of growth or etching.", "tables": [{"of": "From the adsorbed complex over the saddle. The molecule can desorb instead, so this doesn't rank gases by how readily they react.", "rates": [{"celsius": 100, "log10_per_second": {"r²SCAN+rVV10": 4.2, "HSE06-D3(BJ)": 1.4, "rev-vdW-DF2": 5.5, "RPBE": null}, "spread_in_decades": 4.1}, {"celsius": 200, "log10_per_second": {"r²SCAN+rVV10": 5.9, "HSE06-D3(BJ)": 3.6, "rev-vdW-DF2": 6.9, "RPBE": null}, "spread_in_decades": 3.3}, {"celsius": 300, "log10_per_second": {"r²SCAN+rVV10": 7.0, "HSE06-D3(BJ)": 5.1, "rev-vdW-DF2": 7.8, "RPBE": null}, "spread_in_decades": 2.7}, {"celsius": 400, "log10_per_second": {"r²SCAN+rVV10": 7.7, "HSE06-D3(BJ)": 6.2, "rev-vdW-DF2": 8.4, "RPBE": null}, "spread_in_decades": 2.2}]}, {"of": "Backwards from the path's end over the saddle. The molecule can desorb instead, so this doesn't rank gases by how readily they react.", "rates": [{"celsius": 100, "log10_per_second": {"r²SCAN+rVV10": -11.8, "HSE06-D3(BJ)": -12.2, "rev-vdW-DF2": -10.8, "RPBE": null}, "spread_in_decades": 1.4}, {"celsius": 200, "log10_per_second": {"r²SCAN+rVV10": -6.9, "HSE06-D3(BJ)": -7.3, "rev-vdW-DF2": -6.2, "RPBE": null}, "spread_in_decades": 1.1}, {"celsius": 300, "log10_per_second": {"r²SCAN+rVV10": -3.8, "HSE06-D3(BJ)": -4.0, "rev-vdW-DF2": -3.2, "RPBE": null}, "spread_in_decades": 0.8}, {"celsius": 400, "log10_per_second": {"r²SCAN+rVV10": -1.6, "HSE06-D3(BJ)": -1.8, "rev-vdW-DF2": -1.0, "RPBE": null}, "spread_in_decades": 0.8}]}]}, "notes": ["A separate search over sites and conformers found no product of this equation alone that lies more than 0.05 eV below this path's.", "HSE06-D3(BJ)'s exact exchange is on VASP's coarser grid (PRECFOCK = Fast). "], "states": {"about": "All of these are r²SCAN+rVV10's, unless a key names another method. An atom's number is its place in the cell, and a bonded neighbour is any atom within about 1.3 times the sum of the covalent radii, which at a saddle can be a mere contact. Energies count from the surface before the step, with any arriving gas far away. An imaginary wavenumber is from DFT's curvature along a direction that the optimiser's model gave, so its size is roughly a lower limit. Stiff vibrations are the harmonic ones above 1300 cm⁻¹, of the atoms around the reacting bonds alone. A slab's gap and edges are those of the whole thin slab at its k-points, surface states and underside included, so they aren't the material's own. Where a molecule has no bound empty level, its LUMO is a state of its box. The dipole is the whole cell's, and is positive where its positive end is on top. Bader's charges are from VASP's smooth valence density, in basins that critic2 found, and in tests lay up to 0.23 e from those of our DFT code (about 6% of Si's, and 10% of H's). ", "in_order": [{"state": "the surface before the step", "is": "a minimum", "lengths_Å": {"O82–H96": 0.96}, "stiff_vibrations_per_cm": [3811], "bonded_neighbours_Å": {"O69": "Zn73 1.88, Ga81 1.91, Ga84 1.94", "O82": "H96 0.96, Ga84 1.95, In63 2.11", "H96": "O82 0.96"}, "bader_charges_e": {"O69": -1.25, "O82": -1.3, "H96": 0.66}, "gap_eV": {"r²SCAN+rVV10": 1.87, "HSE06-D3(BJ)": 3.0}, "band_edges_from_the_vacuum_eV": {"r²SCAN+rVV10": {"highest_filled": -5.87, "lowest_empty": -4.0}, "HSE06-D3(BJ)": {"highest_filled": -6.69, "lowest_empty": -3.68}}, "dipole_e_Å": -0.35}, {"state": "the arriving gas", "is": "a molecule of InC₇H₁₈N", "lengths_Å": {"In106–C107": 2.18}, "bonded_neighbours_Å": {"In106": "C111 2.18, C107 2.18, C115 2.20, N118 2.42", "C107": "H110 1.09, H109 1.09, H108 1.09, In106 2.18"}, "bader_charges_e": {"In106": 1.22, "C107": -0.31}, "homo_lumo_gap_eV": {"r²SCAN+rVV10": 4.9, "HSE06-D3(BJ)": 5.14}}, {"state": "the adsorbed complex", "is": "a minimum off the path, the lowest that was found with the gas whole, which may lie at another site", "energy_eV": -1.25, "lengths_Å": {"In106–C107": 2.2, "In106–O100": 2.27, "N118–Zn62": 2.14}, "bonded_neighbours_Å": {"Zn62": "O74 1.94, O71 1.95, O94 1.97, N118 2.14", "O100": "H101 0.97, In63 2.09, In106 2.27", "In106": "C111 2.18, C107 2.20, C115 2.21, O100 2.27", "C107": "H109 1.09, H108 1.09, H110 1.10, In106 2.20", "N118": "C120 1.48, C119 1.48, C117 1.50, Zn62 2.14"}, "bader_charges_e": {"Zn62": 1.28, "O100": -1.29, "In106": 1.3, "C107": -0.32, "N118": -1.09, "sum over the atoms from the gas": 0.11}, "gap_eV": {"r²SCAN+rVV10": 1.56, "HSE06-D3(BJ)": 2.39}, "dipole_e_Å": -0.35, "other_bonds_since_the_reactants": "Zn62–N118 and O100–In106 formed, and Ga51–O68, Zn62–O80, Zn75–O100 and In106–N118 parted"}, {"state": "the path's start", "is": "a minimum", "energy_eV": -1.03, "lengths_Å": {"H96–C107": 2.11, "In106–O82": 3.52, "O82–H96": 0.97, "In106–C107": 2.21, "In106–O69": 2.44}}, {"state": "the saddle", "is": "a saddle", "energy_eV": -0.55, "lengths_Å": {"H96–C107": 1.44, "In106–O82": 2.93, "O82–H96": 1.2, "In106–C107": 2.45, "In106–O69": 2.31}, "angles_deg": {"O82–H96–C107": 171, "In106–C107–H96": 67, "H96–O82–In106": 48, "C107–In106–O82": 58}, "imaginary_wavenumber_per_cm": 989, "bonded_neighbours_Å": {"O69": "Zn73 1.91, Ga81 1.93, Ga84 2.04, In106 2.31", "O82": "H96 1.20, Ga84 1.90, In63 2.06", "H96": "O82 1.20", "In106": "C111 2.17, C115 2.19, C107 2.45, O69 2.31, N118 2.58", "C107": "H108 1.09, H109 1.10, H110 1.10, In106 2.45"}, "bader_charges_e": {"O69": -1.28, "O82": -1.26, "H96": 0.47, "In106": 1.4, "C107": -0.39}, "gap_eV": {"r²SCAN+rVV10": 1.62, "HSE06-D3(BJ)": 2.45}, "dipole_e_Å": -0.01}, {"state": "the path's end", "is": "a minimum", "energy_eV": -2.38, "lengths_Å": {"H96–C107": 1.09, "In106–O82": 2.16, "O82–H96": 3.41, "In106–C107": 4.89, "In106–O69": 2.39}, "bonded_neighbours_Å": {"O69": "Zn73 1.91, Ga81 1.93, Ga84 2.05, In106 2.39", "O82": "Ga84 1.89, In63 2.06, In106 2.16", "H96": "C107 1.09", "In106": "C111 2.15, C115 2.18, O82 2.16, O69 2.39, N118 2.54", "C107": "H109 1.09, H108 1.09, H110 1.09, H96 1.09"}, "bader_charges_e": {"O69": -1.28, "O82": -1.28, "H96": 0.01, "In106": 1.44, "C107": 0.02}, "gap_eV": {"r²SCAN+rVV10": 1.84, "HSE06-D3(BJ)": 2.82}, "dipole_e_Å": 0.02}, {"state": "the surface after the step", "is": "a minimum", "lengths_Å": {"In106–O82": 2.16, "In106–O69": 2.38}, "stiff_vibrations_per_cm": [1442, 1444, 1456, 3003, 3021, 3074, 3112, 3117], "bonded_neighbours_Å": {"O69": "Zn73 1.91, Ga81 1.93, Ga84 2.04, In106 2.38", "O82": "Ga84 1.88, In63 2.05, In106 2.16", "In106": "C111 2.15, C115 2.18, O82 2.16, O69 2.38, N118 2.53"}, "bader_charges_e": {"O69": -1.28, "O82": -1.28, "In106": 1.44}, "gap_eV": {"r²SCAN+rVV10": 1.83, "HSE06-D3(BJ)": 2.8}, "band_edges_from_the_vacuum_eV": {"r²SCAN+rVV10": {"highest_filled": -5.29, "lowest_empty": -3.45}, "HSE06-D3(BJ)": {"highest_filled": -5.93, "lowest_empty": -3.13}}, "dipole_e_Å": 0.01}, {"state": "the leaving gas", "is": "a molecule of CH₄", "lengths_Å": {"H96–C107": 1.09}, "bonded_neighbours_Å": {"H96": "C107 1.09", "C107": "H110 1.09, H108 1.09, H96 1.09, H109 1.09"}, "bader_charges_e": {"H96": 0.01, "C107": 0.01}, "homo_lumo_gap_eV": {"r²SCAN+rVV10": 9.67, "HSE06-D3(BJ)": 10.15}}]}, "structures": {"about": "Positions in Å of the reacting groups and the atoms that hold them, with the vacuum along +z. The slab is periodic in its plane, so two bonded atoms may be printed a cell apart. The minima and saddles are r²SCAN+rVV10's.", "the path's start": "In63 12.33 2.56 16.12; O69 10.23 6.68 16.99; Zn73 10.27 8.41 16.22; Ga81 8.41 6.38 16.46; O82 11.81 4.30 17.18; Ga84 11.02 5.34 15.75; H96 11.35 4.36 18.04; In106 10.73 6.84 19.37; C107 10.18 4.73 19.75; H108 9.49 4.34 18.99; H109 9.61 4.73 20.69; H110 10.99 4.00 19.90; C111 9.04 8.18 19.81; H112 8.34 8.23 18.96; H113 8.46 7.79 20.65; H114 9.35 9.19 20.07; C115 12.72 7.55 18.76; C116 13.57 7.98 19.95; C117 13.32 7.11 21.18; N118 11.91 7.13 21.61; C119 11.54 8.42 22.19; C120 11.65 6.07 22.58; H121 13.20 6.75 18.19; H122 12.58 8.39 18.07; H123 14.65 7.93 19.74; H124 13.37 9.03 20.20; H125 13.56 6.07 20.94; H126 13.97 7.41 22.02; H127 10.49 8.41 22.46; H128 11.69 9.22 21.45; H129 12.14 8.65 23.08; H130 10.59 6.08 22.84; H131 12.24 6.19 23.50; H132 11.88 5.10 22.13", "the saddle": "In63 12.32 2.57 16.15; O69 10.28 6.68 17.03; Zn73 10.28 8.41 16.21; Ga81 8.44 6.38 16.52; O82 11.74 4.25 17.19; Ga84 11.05 5.29 15.76; H96 10.98 4.29 18.12; In106 11.14 6.35 19.15; C107 9.92 4.22 19.10; H108 8.95 4.55 18.71; H109 9.89 4.33 20.18; H110 9.98 3.13 18.93; C111 9.61 7.30 20.37; H112 8.65 7.17 19.87; H113 9.55 6.84 21.36; H114 9.81 8.36 20.50; C115 13.09 7.12 18.52; C116 14.17 6.82 19.55; C117 14.07 5.38 20.06; N118 12.77 5.08 20.69; C119 12.67 5.72 22.01; C120 12.61 3.64 20.83; H121 13.33 6.65 17.56; H122 12.98 8.20 18.35; H123 15.18 6.95 19.14; H124 14.10 7.51 20.40; H125 14.16 4.70 19.20; H126 14.89 5.15 20.75; H127 11.70 5.48 22.45; H128 12.74 6.80 21.91; H129 13.46 5.37 22.69; H130 11.66 3.41 21.32; H131 13.43 3.20 21.42; H132 12.61 3.17 19.84", "the path's end": "In63 12.28 2.59 16.15; O69 10.33 6.67 17.04; Zn73 10.30 8.42 16.26; Ga81 8.48 6.38 16.56; O82 11.75 4.30 17.16; Ga84 11.04 5.29 15.71; H96 8.83 2.73 17.95; In106 11.56 5.67 18.82; C107 7.77 2.63 18.22; H108 7.28 3.60 18.10; H109 7.71 2.33 19.27; H110 7.29 1.89 17.59; C111 9.89 5.06 20.04; H112 8.95 5.30 19.54; H113 9.94 3.98 20.20; H114 9.90 5.56 21.01; C115 13.28 6.98 18.58; C116 14.39 6.62 19.57; C117 14.60 5.11 19.67; N118 13.37 4.39 20.06; C119 13.07 4.60 21.47; C120 13.48 2.96 19.78; H121 13.61 6.80 17.55; H122 13.01 8.04 18.66; H123 15.35 7.05 19.27; H124 14.17 7.03 20.56; H125 14.90 4.73 18.68; H126 15.42 4.87 20.36; H127 12.15 4.06 21.73; H128 12.91 5.66 21.68; H129 13.88 4.23 22.11; H130 12.52 2.47 19.96; H131 14.24 2.48 20.41; H132 13.76 2.81 18.73"}, "run_times": ["search for the step's paths with the learned potential PET-MAD and D3(BJ) (132 atoms): 5,842 s on 16 vCPUs (AMD EPYC).", "first guesses at the step's saddles with the learned potential PET-MAD and D3(BJ) (132 atoms): 617 s on 16 vCPUs (AMD EPYC).", "searches for saddles and their ends with a learned potential, and not DFT, 3 runs (132 atoms): 43 to 227 s each on one shared H100.", "turning groups about their bonds, with no energies: 2 s on 4 vCPUs (AMD EPYC).", "relaxations with a learned potential, and not DFT, 2 runs (127 to 132 atoms): 34 to 55 s each on one shared H100.", "checks of the proposed structures with the learned potential PET-MAD and D3(BJ), 2 runs (132 atoms): 52 to 147 s each on 8 vCPUs (Intel Xeon).", "r²SCAN+rVV10 relaxation in VASP, with the learned potential PET-MAD choosing the steps, 12 runs (105 to 132 atoms): 792 to 3,152 s each on 32 vCPUs (AMD EPYC, Intel Xeon).", "r²SCAN+rVV10 single point in VASP, after a rough start in RPBE, 15 runs (105 to 132 atoms): 599 to 1,641 s each on 32 vCPUs (AMD EPYC, Intel Xeon).", "r²SCAN+rVV10 relaxation of a molecule in VASP, with the learned potential PET-MAD choosing the steps, 3 runs (5 to 27 atoms): 80 to 594 s each on 8 vCPUs (AMD EPYC, Intel Xeon).", "r²SCAN+rVV10 single point of a molecule in VASP, after a rough start in RPBE, 3 runs (5 to 27 atoms): 89 to 285 s each on 8 vCPUs (AMD EPYC, Intel Xeon).", "r²SCAN+rVV10 search for saddles and their ends in VASP, with the learned potential PET-MAD choosing the steps (132 atoms): 32,315 s on 32 vCPUs (AMD EPYC).", "search for the lowest product with the learned potential PET-MAD and D3(BJ) (132 atoms): 942 s on 16 vCPUs (AMD EPYC).", "relaxations with the learned potential PET-MAD and D3(BJ) (127 atoms): 119 s on 16 vCPUs (AMD EPYC).", "rev-vdW-DF2 single point of a molecule in VASP, after a rough start in RPBE, 2 runs (5 to 27 atoms): 45 to 142 s each on 8 vCPUs (AMD EPYC).", "RPBE single point of a molecule in VASP, after a rough start in RPBE, 2 runs (5 to 27 atoms): 27 to 76 s each on 8 vCPUs (AMD EPYC).", "HSE06-D3(BJ) single point of a molecule in VASP, after a rough start in RPBE, 2 runs (5 to 27 atoms): 24 to 121 s each on 8 vCPUs (AMD EPYC).", "rev-vdW-DF2 single point in VASP, after a rough start in RPBE, 5 runs (105 to 132 atoms): 613 to 1,002 s each on 16 vCPUs (AMD EPYC, Intel Xeon).", "RPBE single point in VASP, after a rough start in RPBE, 5 runs (105 to 132 atoms): 434 to 1,511 s each on 16 vCPUs (AMD EPYC, Intel Xeon).", "HSE06-D3(BJ) single point in VASP, after a rough start in RPBE, 5 runs (105 to 132 atoms): 1,238 to 2,269 s each on 32 vCPUs (AMD EPYC, Intel Xeon).", "r²SCAN+rVV10 force constants by finite differences in VASP, 5 runs (105 to 132 atoms): 22,043 to 35,489 s each on 32 vCPUs (AMD EPYC, Intel Xeon).", "r²SCAN+rVV10 force constants by finite differences in VASP, 2 runs (5 to 27 atoms): 713 to 6,818 s each on 8 vCPUs (AMD EPYC, Intel Xeon)."]}